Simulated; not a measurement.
{"formula": "Mg3Al", "space_group": "P6_3/mmc", "property": "Bader charges", "method": {"name": "r²SCAN, with Bader's analysis of the density", "program": "our DFT code", "known_error": "In our tests on over 100 crystals, our DFT code's and VASP's mean charges of an element differed by 0.01 e in the median, and by about 0.3 e at most, in perchlorates, where our DFT code's match a calculation with all the electrons."}, "notes": ["A Bader charge is not an oxidation state: in a salt it's usually smaller, and in an alloy it also counts how the atoms share the space.", "Our own script averages the atoms' charges, and gives any maximum of the density on a bond between two like atoms of a non-metal or metalloid to those atoms.", "Electrons between the atoms, as in an electride, count as an atom's unless the density has a maximum there."], "values": {"mean_charges_e": {"Mg": 1.25, "Al": -3.74}, "mean_basin_volumes_Å3": {"Mg": 9.4, "Al": 54.2}}, "structure": {"cell": {"a": 6.155, "c": 5.023}, "sites": [["Mg", "6h", 0.8304, 0.6608, 0.25], ["Al", "2c", "1/3", "2/3", 0.25]], "relaxed_in": "r²SCAN", "starting_structure": "a calculated one from the Open Quantum Materials Database"}, "ground_state": {"method": "r²SCAN", "program": "our DFT code", "energy_above_hull_meV_per_atom": 19, "magnetic_order": "none"}, "run_times": {"this_property": ["Our DFT code, r²SCAN single point with Bader charges (8 atoms, 640 k-points): 15 s on 4 vCPUs (AMD EPYC)."]}}